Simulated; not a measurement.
{"formula": "YSc5N6", "space_group": "C2/m", "property": "point defect", "of": {"defect": "Mg on Sc's site", "site": ["Sc", "4g", 0, 0.3337, 0]}, "method": {"name": "r²SCAN supercell at one k-point, searched from several starting structures in PBEsol, relaxed in VASP, given its energies by single points in our DFT code, corrected for its size, and set against HSE06's band edges", "program": "VASP 6.6.1 for the supercells' structures, with our DFT code for their energies, our DFT code for the band edges and the permittivity, and pydefect 0.10.1 for the correction", "known_error": "Twenty-four acceptors' levels were 0.26 eV from measured ones on average, and mostly too deep; formation energies were 0.5 eV off for Schottky and Frenkel pairs, nearly all in halides, and a like calculation of neutral oxygen vacancies was 0.8 eV off. All those tests but the oxygen vacancies' had VASP's energies for the supercells, and not our DFT code's. The cells weren't relaxed again in our DFT code, which would usually change the energies only slightly."}, "notes": ["Charges from +1 to −1 were calculated, in a supercell of 72 atoms whose images lie 9.7 Å apart. There, at one mean-value k-point, away from Γ, VASP relaxed twelve defect structures with PBEsol, and then, with r²SCAN, the best at each charge that the defect held. A relaxation stops, often at its first step in the second functional, once it is predicted to gain under 4 meV more in the first or 8 meV in the second, and that gain is counted. One that runs out of steps may have up to 50 meV left. The size correction (after Kumagai and Oba) uses a static permittivity of 61 to 68 by axis. Of three sites it is on the one that is lowest at a charge of −1, by 0.04 and 0.06 eV in PBEsol. Its other charges were started only there, and on another site its levels may differ.", "N₂ is taken as no richer than at 1000 K and 1 bar, and all else is at 0 K.", "Only the nearest neighbours are listed, so longer bonds may be left out."], "caution": "Some of these results are doubtful; see the notes after them.", "values": {"host_band_gap_eV": 0.95, "stable_charges": [0, -1], "transition_levels": [{"charges": "0/-1", "above_valence_band_eV": 0.0, "below_conduction_band_eV": 0.95, "kind": "shallow acceptor"}], "formation_energy_with_fermi_level_at_valence_band_top_eV": {"0": 1.26, "-1": 1.27}, "formation_energy_with_fermi_level_in_mid_gap_eV": 0.79, "growth_for_these_energies": {"favours_the_defect": "most", "chemical_potentials_from_elements_at_0_K_eV": {"Mg": -0.85, "Sc": -3.33}, "in_equilibrium_with": ["the phases into which the crystal would decompose, in its place", "N₂ gas at 1000 K and 1 bar", "solid ScN from the Materials Project", "solid Mg₃N₂ from the Materials Project"]}}, "structure": {"cell": {"a": 5.6, "b": 9.701, "c": 5.595, "beta": 109.46}, "sites": [["Y", "2a", 0, 0, 0], ["Sc", "2d", 0, 0.5, 0.5], ["Sc", "4g", 0, 0.3337, 0], ["Sc", "4h", 0, 0.1689, 0.5], ["N", "4i", 0.2582, 0, 0.7446], ["N", "8j", 0.2434, 0.3284, 0.7453]], "relaxed_in": "r²SCAN", "starting_structure": "a calculated one from the Alexandria database"}, "ground_state": {"method": "r²SCAN", "program": "our DFT code", "energy_above_hull_meV_per_atom": 39, "magnetic_order": "none"}, "notes_on_the_results": {"notes": ["Aligned by the mean electrostatic potential, HSE06's valence-band top lies 0.40 eV below r²SCAN's, and its conduction-band bottom 0.18 eV above r²SCAN's, whose gap is 0.37 eV with the supercell's settings. Unless it is said below, a deep level stays put while those edges move, so its depth changes by that edge's shift.", "The formation energies and levels are from single points in our DFT code with r²SCAN, at the same k-point, on the structures that VASP relaxed: the perfect cell's and the defect's at charges of +1 and −1. The elements' energies are our DFT code's too, as the chemical potentials are. The structures, the spins, the orbitals that decide which states count and the band masses are VASP's. So are r²SCAN's own gap and band edges above.", "The level (0/−1) is shallow: no deeper state of its hole was found by a search that began in PBEsol, and a hydrogen-like model with a calculated band mass of 0.45 free-electron masses binds it by under 0.01 eV.", "At a charge of −1, it has 6 N at 2.33 Å, where Sc had 6 N at 2.28 Å.", "These energies put the crystal 39 meV per atom above its competing phases of other formulas, so it is taken as level with them, which narrows the chemical potentials' range or fixes them.", "With the Fermi level at the valence-band top, the formation energy is 3.44 eV at a charge of +1. By these runs that charge is never stable, and in a larger cell the defect may not keep it.", "The remaining notes are on the crystal's structure and ground state.", "In r²SCAN, a gap as narrow as this crystal's is often half the real one, or less."]}, "run_times": {"this_property": ["Our DFT code, r²SCAN single point (12 atoms, 4×4×4 k-mesh): 7 s on 4 vCPUs (Intel Xeon 6975P-C).", "Our DFT code, HSE06 single point with band energies (12 atoms, 5×5×5 k-mesh, bands at 2 k-points): 1.9 min on 16 vCPUs (Intel Xeon).", "Our DFT code, r²SCAN single point with band energies (12 atoms, 135 k-points, bands at 4 k-points): 12 s on 4 vCPUs (Intel Xeon 6975P-C).", "Our DFT code, r²SCAN DFPT Γ-point phonons, permittivity and Born charges with their ground state (12 atoms, 180 k-points, 8×8×8 k-mesh for the density and further k-points of its own for the field's response): 1.9 min on 16 vCPUs (AMD EPYC).", "pydefect, finite-size charge corrections, 12 runs: 2 to 4 s each on 4 vCPUs (AMD EPYC), summing to 33 s.", "Our DFT code, r²SCAN single point, 3 runs (72 atoms, 1 k-point): from 20 s to 27 s (charged cell) on 4 vCPUs (Intel Xeon), summing to 71 s.", "Its runs, timed or not, include those on the perfect crystal, and any on an element, but not those behind its hull of competing phases."]}}